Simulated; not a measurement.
{"material": "amorphous SiO₂/largely crystalline HfO₂ with an oxide layer of 75% Sn and 25% Ag", "family": "dipole layers between amorphous silica and largely crystalline hafnia", "design": {"dopant": "Sn", "codopant": "Ag", "share": 25}, "added_cations_1e14_per_cm2": {"Ag": 1.81, "Sn": 5.44}, "method": "Learned potentials made this structure. NEP89 quenched the two films, and PET-MAD relaxed them, and then, with every mass set to 25 u, melted the middle of the stack at 5000 K, held it at 3200 K for 4.5 ps, cooled it to 1400 K in 9 ps and then to 100 K, and relaxed it. r²SCAN at 500 eV (PAW, Γ point, dipole correction) then relaxed it for up to 12 steps, towards 0.12 eV/Å. Atoms tagged 0 stayed where the potentials put them, and those tagged 2 moved as one body. The undoped stacks' and crystalline oxides' values were calculated beforehand in the DFT code, with the same PAW files. A threshold shift is the vacuum step of a blank, which is the same stack with a layer of HfO₂, less this stack's.", "check_against_measurements": "This method missed its check: for six elements, differences between mean shifts were 0.32 V off, where 0.25 was allowed and predicting no change gives 0.44. That supports a large change's direction, and not its size. The other quantities are unchecked. No measured shift was compared for Ag. No measured shift was compared for Sn.", "limits": "There is no silicon channel, gate metal or fixed charge, and the layer was put at the interface by hand. The potentials have no explicit long-range electrostatics. PET-MAD's energies favour large dipoles more than r²SCAN's do, so it probably exaggerates differences between layers. The slab's free faces can set its gap. The melt's height is fixed by an assumed volume for each oxide, which the added thickness mostly repeats.", "note": "This is one small glass. Its step scatters from glass to glass by 0.6 to 1.2 V, depending on the layer, so only the mean of many is a prediction. A state's shares are as the DFT code divides it among the atoms, and another division would give other shares.", "zero_of_the_shifts": "The blank only adds HfO₂ to HfO₂, which should shift nothing, yet its vacuum step lies 0.26 ± 0.05 V from that of the stack with no layer, for an unknown cause. So the zero of these shifts is unsure by about that much, and those from the blank were mostly more negative than the measured ones. This layer's mean shift is negative from the blank and positive from the stack with no layer, so the calculation doesn't show which way it moves a threshold.", "threshold_shift_of_all_cells_V": {"mean": -0.268, "standard_error": 0.071, "cells": 116, "mean_from_the_stack_with_no_layer": 0.018}, "r2SCAN": {"vacuum_step_hafnia_less_silica_eV": -0.931, "slab_gap_eV": 0.247, "highest_filled_state_shares": {"O": 0.52, "Si": 0.01, "Hf": 0.02, "Ag": 0.01, "Sn": 0.44}, "lowest_empty_state_shares": {"O": 0.6, "Si": 0.0, "Hf": 0.04, "Ag": 0.35, "Sn": 0.01}, "threshold_shift_V": -0.696, "largest_force_left_eV_per_angstrom": 0.098, "dopants": {"Ag": {"effective_coordination_number": 3.53, "oxygen_bond_angstrom": 2.213, "share_of_its_oxygens_on_Si": 0.12, "share_of_its_oxygens_on_Hf": 0.88}, "Sn": {"effective_coordination_number": 4.81, "oxygen_bond_angstrom": 2.048, "share_of_its_oxygens_on_Si": 0.38, "share_of_its_oxygens_on_Hf": 0.69}}, "Si_O_Si_bridges": 42, "oxygens_on_one_Si": 12, "O_O_bonds": 0}, "structure_from_the_learned_potentials": {"cell_angstrom": [10.5, 10.5, 29.0], "elements": "O O O Si O Si Si Si O O O O O O Si O Si Si O O O O O O Si O Si O O Si Si Si O Si O O O Si Si O O O O O O O O Si O O O Si O Si O O O O O O Si O Si O Si O Si O Si O Si O O O O O O O Hf O O O O O O Hf Hf Hf O Hf O Hf O O Hf O O O O O O O O O O Hf O O Hf O O O O Hf O Hf Hf O O O O Hf O Hf O O Hf O O O Hf Hf O O Hf Hf Hf Hf O Hf Hf O O Hf O Ag O Sn O O Ag O O O O O Sn Sn O O O Sn O Sn Sn", "tags": "101000111111111001111000110001010101111100111011101011100000001001110000112112112122122211111222121211211222112211112222212112211111212222212221111111111111111111111", "positions_angstrom": [[7.152, 5.474, 10.258], [4.009, 0.845, 5.754], [2.097, 10.486, 12.046], [4.506, 9.771, 5.869], [3.148, 3.468, 6.222], [2.521, 4.906, 6.818], [3.359, 5.16, 9.8], [9.152, 2.946, 9.226], [8.013, 3.012, 10.319], [6.37, 5.47, 14.304], [1.379, 0.96, 14.383], [8.89, 8.775, 13.135], [0.363, 4.984, 11.047], [10.022, 0.392, 12.287], [6.805, 3.935, 10.79], [4.399, 2.02, 8.114], [7.486, 9.611, 6.061], [4.222, 2.456, 9.68], [4.698, 9.75, 12.108], [3.878, 1.138, 10.511], [7.326, 10.258, 11.856], [7.993, 0.663, 5.919], [10.472, 0.589, 6.304], [8.596, 8.468, 5.646], [6.057, 9.417, 11.304], [7.154, 7.917, 15.143], [9.773, 7.464, 6.202], [3.448, 8.718, 5.158], [9.188, 4.302, 8.332], [3.643, 0.481, 11.965], [3.411, 1.947, 6.817], [8.577, 7.774, 14.349], [0.634, 7.739, 5.313], [0.993, 0.944, 12.782], [2.069, 1.305, 7.475], [6.278, 7.786, 11.316], [1.028, 6.806, 12.798], [8.89, 9.789, 11.871], [0.094, 3.468, 11.553], [4.744, 5.661, 10.459], [2.666, 6.396, 6.11], [0.243, 10.16, 8.699], [9.084, 9.191, 10.335], [3.092, 3.579, 10.085], [1.171, 2.508, 12.31], [9.349, 5.873, 6.129], [5.855, 9.856, 9.759], [1.004, 6.451, 11.223], [0.453, 7.629, 10.235], [8.902, 1.745, 8.198], [5.588, 3.173, 10.074], [9.834, 4.478, 6.843], [2.438, 6.229, 10.527], [2.757, 4.867, 16.139], [10.454, 2.685, 10.121], [1.863, 9.152, 6.998], [10.144, 7.732, 7.779], [6.03, 9.548, 5.288], [9.42, 3.087, 6.038], [0.948, 4.583, 6.992], [9.185, 1.55, 6.597], [3.348, 5.159, 8.175], [6.002, 6.625, 10.203], [7.209, 9.273, 7.623], [2.166, 7.961, 5.884], [6.647, 3.883, 12.392], [10.219, 8.666, 9.232], [8.823, 6.296, 13.672], [1.078, 0.036, 7.36], [4.611, 9.432, 7.467], [5.838, 8.989, 8.421], [5.655, 7.423, 8.81], [0.036, 3.012, 17.924], [2.34, 3.475, 15.399], [1.594, 4.335, 23.79], [5.584, 9.935, 18.235], [5.494, 5.841, 18.229], [4.033, 0.826, 23.84], [6.177, 6.11, 16.212], [3.491, 9.591, 19.479], [1.629, 2.588, 21.833], [8.128, 4.364, 19.408], [1.593, 0.835, 23.786], [6.846, 7.829, 23.79], [5.078, 2.858, 14.996], [5.471, 4.329, 22.316], [0.222, 4.331, 22.314], [8.139, 6.078, 23.414], [0.678, 4.339, 20.196], [7.018, 2.492, 19.62], [7.933, 9.212, 17.744], [1.433, 6.118, 19.518], [8.2, 7.812, 19.86], [4.036, 4.328, 23.84], [5.47, 0.827, 22.317], [9.284, 0.83, 23.842], [8.117, 2.521, 14.81], [1.631, 9.579, 21.832], [10.374, 5.981, 18.11], [9.286, 4.33, 23.84], [0.398, 0.8, 20.271], [0.364, 7.791, 20.142], [9.602, 2.582, 22.024], [2.02, 0.825, 18.429], [1.943, 6.107, 15.522], [8.137, 9.577, 23.416], [9.607, 9.583, 22.026], [4.354, 2.577, 22.027], [7.027, 9.652, 19.692], [3.254, 2.71, 19.447], [6.881, 6.08, 21.831], [9.605, 6.08, 22.021], [3.448, 6.065, 19.673], [8.098, 4.281, 13.957], [5.644, 7.818, 20.122], [9.087, 4.398, 17.518], [8.136, 2.58, 23.417], [4.356, 9.576, 22.024], [6.882, 9.574, 21.833], [6.845, 4.332, 23.787], [1.595, 7.828, 23.784], [4.054, 0.902, 18.554], [1.632, 6.076, 21.828], [9.426, 7.811, 18.231], [0.04, 9.448, 18.05], [4.356, 6.077, 22.024], [0.22, 0.833, 22.317], [8.096, 0.793, 19.83], [2.173, 7.788, 18.389], [9.41, 3.674, 12.613], [1.446, 9.606, 19.476], [1.21, 2.466, 19.476], [9.287, 7.828, 23.836], [7.872, 6.445, 17.642], [0.222, 7.829, 22.312], [5.474, 7.827, 22.317], [2.886, 6.077, 23.412], [2.886, 2.579, 23.415], [4.036, 7.827, 23.84], [7.017, 6.085, 19.634], [2.887, 9.576, 23.414], [6.879, 2.578, 21.834], [6.842, 0.828, 23.787], [4.155, 7.806, 18.651], [2.522, 4.708, 17.756], [10.285, 2.176, 15.491], [6.612, 0.474, 15.491], [6.629, 2.36, 16.176], [9.788, 7.766, 15.472], [4.326, 5.241, 15.944], [9.485, 0.783, 17.806], [5.471, 2.657, 18.059], [5.066, 7.875, 16.754], [9.758, 4.694, 15.47], [8.004, 2.355, 17.716], [5.719, 4.273, 20.238], [6.392, 9.361, 16.465], [4.244, 4.337, 18.842], [7.248, 4.367, 16.417], [5.575, 0.958, 20.19], [3.929, 0.771, 16.546], [3.276, 1.757, 15.0], [3.896, 1.553, 13.128], [0.27, 6.204, 14.57], [4.758, 4.397, 13.538]]}, "structure_after_r2SCAN": {"cell_angstrom": [10.5, 10.5, 29.0], "elements": "O O O Si O Si Si Si O O O O O O Si O Si Si O O O O O O Si O Si O O Si Si Si O Si O O O Si Si O O O O O O O O Si O O O Si O Si O O O O O O Si O Si O Si O Si O Si O Si O O O O O O O Hf O O O O O O Hf Hf Hf O Hf O Hf O O Hf O O O O O O O O O O Hf O O Hf O O O O Hf O Hf Hf O O O O Hf O Hf O O Hf O O O Hf Hf O O Hf Hf Hf Hf O Hf Hf O O Hf O Ag O Sn O O Ag O O O O O Sn Sn O O O Sn O Sn Sn", "tags": "101000111111111001111000110001010101111100111011101011100000001001110000112112112122122211111222121211211222112211112222212112211111212222212221111111111111111111111", "positions_angstrom": [[7.192, 5.453, 10.165], [4.009, 0.845, 5.754], [2.037, 10.436, 11.911], [4.506, 9.771, 5.869], [3.148, 3.468, 6.222], [2.521, 4.906, 6.818], [3.385, 5.155, 9.795], [9.174, 2.943, 9.209], [8.056, 2.993, 10.328], [6.295, 5.497, 14.154], [1.32, 0.907, 14.259], [9.004, 8.85, 13.147], [0.449, 4.995, 10.931], [9.973, 0.457, 12.165], [6.82, 3.922, 10.694], [4.399, 2.02, 8.114], [7.486, 9.611, 6.061], [4.226, 2.434, 9.667], [4.644, 9.647, 12.047], [3.876, 1.09, 10.45], [7.302, 10.191, 11.883], [7.993, 0.663, 5.919], [10.472, 0.589, 6.304], [8.596, 8.468, 5.646], [6.044, 9.359, 11.293], [7.044, 8.001, 14.958], [9.773, 7.464, 6.202], [3.448, 8.718, 5.158], [9.188, 4.302, 8.332], [3.602, 0.387, 11.866], [3.411, 1.947, 6.817], [8.518, 7.843, 14.288], [0.634, 7.739, 5.313], [0.967, 0.929, 12.645], [2.069, 1.305, 7.475], [6.31, 7.736, 11.305], [0.966, 6.817, 12.741], [8.882, 9.79, 11.822], [0.153, 3.502, 11.481], [4.803, 5.606, 10.427], [2.666, 6.396, 6.11], [0.243, 10.16, 8.699], [9.075, 9.137, 10.32], [3.124, 3.576, 10.103], [1.194, 2.505, 12.248], [9.349, 5.873, 6.129], [5.874, 9.843, 9.764], [1.05, 6.473, 11.164], [0.533, 7.657, 10.183], [8.902, 1.745, 8.198], [5.622, 3.12, 10.01], [9.834, 4.478, 6.843], [2.528, 6.258, 10.565], [2.639, 4.858, 15.946], [10.497, 2.689, 10.073], [1.863, 9.152, 6.998], [10.144, 7.732, 7.779], [6.03, 9.548, 5.288], [9.42, 3.087, 6.038], [0.948, 4.583, 6.992], [9.185, 1.55, 6.597], [3.348, 5.159, 8.175], [6.036, 6.6, 10.164], [7.209, 9.273, 7.623], [2.166, 7.961, 5.884], [6.622, 3.902, 12.294], [10.23, 8.666, 9.206], [8.761, 6.372, 13.606], [1.078, 0.036, 7.36], [4.611, 9.432, 7.467], [5.838, 8.989, 8.421], [5.655, 7.423, 8.81], [-0.203, 2.775, 17.742], [2.213, 3.505, 15.146], [1.41, 4.375, 23.532], [5.457, 9.877, 18.017], [5.355, 5.904, 18.021], [3.849, 0.866, 23.581], [6.058, 6.161, 16.028], [3.351, 9.61, 19.253], [1.445, 2.628, 21.575], [7.953, 4.4, 19.136], [1.409, 0.875, 23.528], [6.662, 7.87, 23.532], [4.928, 2.922, 14.802], [5.287, 4.369, 22.058], [0.039, 4.372, 22.056], [7.955, 6.118, 23.156], [0.492, 4.371, 19.897], [6.845, 2.532, 19.434], [7.894, 9.474, 17.42], [1.252, 6.178, 19.3], [8.055, 7.913, 19.508], [3.852, 4.368, 23.582], [5.286, 0.867, 22.059], [9.1, 0.871, 23.584], [8.008, 2.578, 14.634], [1.447, 9.62, 21.574], [10.19, 6.006, 17.882], [9.103, 4.37, 23.582], [0.238, 0.837, 20.009], [0.193, 7.865, 19.861], [9.418, 2.623, 21.766], [1.919, 0.874, 18.236], [1.84, 6.153, 15.424], [7.953, 9.618, 23.157], [9.423, 9.623, 21.768], [4.17, 2.618, 21.768], [6.881, 9.662, 19.492], [3.17, 2.742, 19.238], [6.697, 6.121, 21.573], [9.421, 6.12, 21.763], [3.264, 6.127, 19.369], [8.049, 4.339, 13.791], [5.493, 7.856, 19.862], [9.004, 4.361, 17.324], [7.952, 2.62, 23.159], [4.172, 9.617, 21.766], [6.698, 9.614, 21.575], [6.662, 4.372, 23.529], [1.411, 7.869, 23.526], [3.937, 0.931, 18.334], [1.448, 6.117, 21.57], [9.312, 7.872, 17.84], [-0.125, 9.645, 17.782], [4.172, 6.118, 21.766], [0.036, 0.874, 22.058], [7.932, 0.836, 19.62], [1.97, 7.872, 18.115], [9.483, 3.785, 12.552], [1.328, 9.658, 19.284], [1.137, 2.494, 19.317], [9.103, 7.868, 23.578], [7.683, 6.601, 17.38], [0.039, 7.869, 22.054], [5.29, 7.867, 22.059], [2.703, 6.117, 23.154], [2.702, 2.62, 23.157], [3.852, 7.867, 23.582], [6.88, 6.161, 19.397], [2.703, 9.616, 23.156], [6.695, 2.618, 21.576], [6.659, 0.869, 23.529], [3.989, 7.862, 18.378], [2.339, 4.613, 17.546], [10.118, 2.057, 15.14], [6.52, 0.534, 15.25], [6.468, 2.408, 15.937], [9.652, 7.752, 15.506], [4.208, 5.242, 15.814], [9.192, 0.771, 17.575], [5.368, 2.678, 17.82], [4.911, 7.918, 16.474], [9.696, 4.682, 15.347], [7.877, 2.265, 17.486], [5.555, 4.316, 19.982], [6.198, 9.438, 16.2], [4.102, 4.385, 18.587], [7.149, 4.376, 16.314], [5.416, 0.991, 19.934], [3.854, 0.744, 16.33], [3.165, 1.78, 14.83], [3.852, 1.446, 13.032], [0.181, 6.213, 14.469], [4.692, 4.447, 13.333]]}, "run_times": ["melt and quench of 2 cells with the learned potential PET-MAD, 64 runs (165 atoms): 2,189 to 5,012 s each on 4 vCPUs (AMD EPYC, Intel Xeon).", "r²SCAN relaxation, 127 runs (165 atoms): 136 to 1,533 s each on 16 vCPUs (AMD EPYC, Intel Xeon).", "HSE06 single point, 4 runs (165 atoms): 758 to 1,166 s each on 16 vCPUs (Intel Xeon)."]}